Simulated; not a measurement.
{"formula": "Ti8SnBi2", "space_group": "C2/m", "property": "orbital make-up of the electronic states", "method": {"name": "r²SCAN, with Löwdin's projections of the states", "program": "our DFT code", "known_error": "In our tests on 61 crystals, our DFT code and VASP agreed within 0.05 eV on a centre and 1 point on a share nine times in ten, but another choice of orbitals often changes a share by 10 to 60% of itself, and typically moves a centre by 0.1 eV, or by 0.3 for an early metal's d and 0.7 for a metal's p."}, "notes": ["Our DFT code projects the states on free atoms' orbitals, made orthogonal by Löwdin's method, and our own script averages over energy, so counts and shares are approximate.", "A shell's centre is the mean energy of the middle 80% of its filled states, over all its element's atoms, and its marks are the means around their 10% and 90% points. Its count includes its share of the bonds, so a formally empty shell has one too.", "Energies are from the Fermi level, and states are counted down to −17 eV. A shell may have gaps between its marks, so its centre is a mean and needn't be a level. Weight in a distant band can pull a mark far out, and the centre too.", "Densities of states are of both spins, and are converged to about 5%, except beside narrow peaks and in dips. Those at the Fermi level are averaged over about 0.1 eV, so beside a steep edge they take in its tail.", "The rest of the states lies in shells that aren't named, such as most elements' outer s, or in no orbital, as between the atoms. Most metals' empty p shells aren't projected on, so their neighbours' counts and shares take in part of that weight.", "These states are calculated without spin–orbit coupling, which would split Bi 6p and Sn 5p.", "The remaining notes are on the crystal's structure and ground state.", "r²SCAN can give a metal moments that are too large, or that the real one lacks, and can choose the wrong order."], "values": {"filled_shells": {"Ti 3d": {"electrons_per_atom": 3.0, "centre_eV": -1.29, "lower_mark_eV": -3.6, "upper_mark_eV": -0.3}, "Sn 5s": {"electrons_per_atom": 1.4, "centre_eV": -8.25, "lower_mark_eV": -8.7, "upper_mark_eV": -5.6}, "Sn 5p": {"electrons_per_atom": 3.2, "centre_eV": -3.1, "lower_mark_eV": -5.0, "upper_mark_eV": -1.4}, "Bi 6s": {"electrons_per_atom": 1.6, "centre_eV": -12.02, "lower_mark_eV": -12.6, "upper_mark_eV": -9.2}, "Bi 6p": {"electrons_per_atom": 3.8, "centre_eV": -3.83, "lower_mark_eV": -5.4, "upper_mark_eV": -1.8}}, "states_at_the_fermi_level_per_eV_per_atom": 0.56, "mean_states_per_eV_per_atom_in_ranges_from_the_fermi_level": {"−1.5 to 0 eV": 1.18, "−0.3 to 0 eV": 0.83, "0 to 0.3 eV": 0.47, "0 to 1.5 eV": 0.99}, "shares_at_the_fermi_level_percent": {"Ti 3d": 88, "Bi 6p": 3, "Sn 5p": 1, "the rest": 8}, "states_at_the_fermi_level_per_eV_per_atom_of_its_element": {"Ti 3d": 0.68, "Sn 5s": 0.006, "Sn 5p": 0.066, "Bi 6s": 0.008, "Bi 6p": 0.085}}, "structure": {"cell": {"a": 14.146, "b": 4.665, "c": 7.182, "beta": 118.45}, "sites": [["Ti", "4i", 0.0858, 0, 0.445], ["Ti", "4i", 0.1761, 0, 0.8944], ["Ti", "4i", 0.3555, 0, 0.8127], ["Ti", "4i", 0.4685, 0, 0.252], ["Sn", "2a", 0, 0, 0], ["Bi", "4i", 0.2938, 0, 0.3538]], "relaxed_in": "r²SCAN", "starting_structure": "a calculated one from the Alexandria database"}, "ground_state": {"method": "r²SCAN", "program": "our DFT code", "energy_above_hull_meV_per_atom": 47, "magnetic_order": "antiferromagnetic"}, "notes_on_the_results": {"notes": ["Within 1.5 eV of the Fermi level the density of states, per eV and atom and averaged over about 0.1 eV, is highest (1.86) at −0.95 eV. It stays above half of that from −1.58 to −0.58 eV, which reaches beyond those 1.5 eV. Within 1.5 eV of the Fermi level it is lowest (0.41) at +0.15 eV."]}, "run_times": {"this_property": ["Our DFT code, r²SCAN single point with density of states (22 atoms, 120 k-points, 756-point k-mesh for the density of states, spin-polarised): 11 min on 16 vCPUs (AMD EPYC)."]}}